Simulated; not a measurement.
{"formula": "CaMgCu", "space_group": "P2_1/c", "property": "electric field gradients and quadrupole couplings", "method": {"name": "r²SCAN", "program": "dft", "known_error": "In our tests on 74 crystals, 83 quadrupole couplings of various elements lay typically 10% from the measured ones, and within 25% four times in five, though small ones can be far off."}, "notes": ["The gradients are for atoms at rest. Vzz is the tensor's principal value of largest size. A coupling is the size of eQVzz/h, for the isotope's tabulated quadrupole moment Q (Stone, IAEA, INDC(NDS)-0833, 2021)."], "caution": "Some of these results are doubtful; see the notes after them.", "values": {"sites": {"Ca": {"Vzz_1e21_V_per_m2": -1.78, "asymmetry": 0.83, "isotope": "43Ca", "quadrupole_coupling_size_MHz": 1.75, "highest_NQR_line_MHz": 0.348}, "Mg": {"Vzz_1e21_V_per_m2": 1.02, "asymmetry": 0.81, "isotope": "25Mg", "quadrupole_coupling_size_MHz": 4.9, "highest_NQR_line_MHz": 1.34}, "Cu": {"Vzz_1e21_V_per_m2": -2.5, "asymmetry": 0.39, "Vzz_axis": "towards a neighbouring Cu", "isotope": "63Cu", "quadrupole_coupling_size_MHz": 13.3, "highest_NQR_line_MHz": 6.82}}}, "structure": {"cell": {"a": 6.482, "b": 5.716, "c": 7.986, "beta": 111.13}, "sites": [["Ca", "4e", 0.1648, 0.1074, 0.3681], ["Mg", "4e", 0.4178, 0.61, 0.3036], ["Cu", "4e", 0.1764, 0.5999, 0.525]], "relaxed_in": "r²SCAN", "starting_structure": "a calculated one from the Alexandria database"}, "ground_state": {"method": "r²SCAN", "program": "dft", "energy_above_hull_meV_per_atom": 17, "magnetic_order": "none"}, "notes_on_the_results": {"notes": ["By Löwdin's projections, Cu's d orbitals hold 9.81 electrons, and dxy + dx²−y² − (dxz + dyz)/2 − dz² is 0.00, with z along the axis of Vzz. These counts move charge from anions to cations, so they compare only between sites with like neighbours, and to about 0.03 electron. A positive imbalance makes Vzz more positive, but uneven p orbitals, which aren't counted, often outweigh it.", "At Ca and Mg, a coarser mesh of k-points may change the gradient by up to a quarter, or by 0.04 × 10²¹ V/m² where it is small.", "Where the asymmetry is near 1, Vzz's sign and axis say little."]}, "run_times": {"this_property": ["r²SCAN single point with electric field gradients, 2 runs (12 atoms): 18 s (336 k-points) and 27 s (672 k-points) on 16 vCPUs (Intel Xeon).", "r²SCAN single point (12 atoms, 336 k-points): 18 s on 16 vCPUs (AMD EPYC).", "Together these used 17 vCPU-minutes."]}}